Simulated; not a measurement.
{"series": "Knocking atoms off α-cristobalite SiO₂(101) with 4.9 Si–CH₃ per nm², along the normal", "what_changes": "the kicked atoms", "about": "These values are gathered from the members' own records, and the series may have further members that aren't given here. A pair of members is compared in the methods that have both. The methods disagree on it if two put it in opposite orders, each by more than any stated margin, and it's otherwise too close to tell if one is within that margin. Signs are counted likewise. A percentage is null where the mean size is within the margin. Agreement between methods doesn't show that they're right.", "quantities": [{"quantity": "the least kick that takes it off, in eV", "methods_and_checks": ["Molecular dynamics in r²SCAN in VASP, on few k-points, with each threshold found to within 3%. Where surfaces are compared, each has one site, chosen for its few bonds to the host, and beside a foreign atom if any is. It needn't be the easiest site. A group's atoms all get the same velocity, and the threshold for a recoil of just one of them could be quite different. A sample was searched again in other functionals. Three thresholds in r²SCAN were checked against electron-beam damage. A threshold's largest part is the energy to free an atom, which was checked by 24 elements' cohesive energies, without zero-point or spin–orbit terms. In r²SCAN those are a mean of 0.36 eV (6%) off, and the differences between elements 0.51 eV (25%), of which 94% have the right sign. The three thresholds meet the marks that were set beforehand, and those differences miss theirs, of 20%. Neither check has a surface of this sort, so it's unchecked."], "members": [{"member": "CH₃ from atom 113, with 1 bond to Si", "r²SCAN": 4.69}, {"member": "H from atom 124, with 1 bond to C", "r²SCAN": 5.06}, {"member": "O from atom 84, with 2 bonds to Si", "r²SCAN": 11.6}, {"member": "Si(CH₃) from atom 80, with 3 bonds to O", "note": "SiO leaves. A weaker kick tears the group apart, so this doesn't show how strongly its leading atom is held. Its own record lists doubts.", "r²SCAN": 26.6}]}, {"quantity": "the frozen removal energy, in eV", "methods_and_checks": ["In VASP, on few k-points. The energy to take the kicked atoms far away with every atom frozen, theirs and the slab's, as single points on the r²SCAN structure. The slab and the free atoms are each neutral, and each the lowest that a few starting spins led to. The other methods start from r²SCAN's electronic states, and only rVV10 has long-range dispersion. Nothing relaxes, so it's more than a desorption energy. It can't be measured."], "members": [{"member": "CH₃ from atom 113, with 1 bond to Si", "r²SCAN": 4.49, "r²SCAN+rVV10": 4.6, "PBEsol": 4.81, "RPBE": 4.21, "HSE06": 4.59}, {"member": "H from atom 124, with 1 bond to C", "r²SCAN": 4.83, "r²SCAN+rVV10": 4.85, "PBEsol": 5.1, "RPBE": 4.79, "HSE06": 4.91}, {"member": "O from atom 84, with 2 bonds to Si", "r²SCAN": 9.51, "r²SCAN+rVV10": 9.58, "PBEsol": 9.7, "RPBE": 8.77, "HSE06": 9.29}, {"member": "Si(CH₃) from atom 80, with 3 bonds to O", "note": "Its own record lists doubts.", "r²SCAN": 16.27, "r²SCAN+rVV10": 16.51, "PBEsol": 16.39, "RPBE": 14.79, "HSE06": 16.14}], "agreement": {"margin": 0.1, "all methods": {"on_each_member's_sign": {"agree": 4, "disagree": 0}, "on_each_pair's_order": {"agree": 6, "disagree": 0}}, "r²SCAN+rVV10 against r²SCAN": {"on_each_member's_sign": {"agree": 4, "disagree": 0}, "on_each_pair's_order": {"agree": 6, "disagree": 0}, "mean_difference": 0.11, "mean_absolute_difference_as_percent_of_the_mean_size": 1.3, "mean_absolute_difference_in_changes_between_members_as_percent_of_their_mean_size": 1.7}, "PBEsol against r²SCAN": {"on_each_member's_sign": {"agree": 4, "disagree": 0}, "on_each_pair's_order": {"agree": 6, "disagree": 0}, "mean_difference": 0.225, "mean_absolute_difference_as_percent_of_the_mean_size": 2.6, "mean_absolute_difference_in_changes_between_members_as_percent_of_their_mean_size": 1.7}, "RPBE against r²SCAN": {"on_each_member's_sign": {"agree": 4, "disagree": 0}, "on_each_pair's_order": {"agree": 6, "disagree": 0}, "mean_difference": -0.635, "mean_absolute_difference_as_percent_of_the_mean_size": 7.2, "mean_absolute_difference_in_changes_between_members_as_percent_of_their_mean_size": 11.9}, "HSE06 against r²SCAN": {"on_each_member's_sign": {"agree": 4, "disagree": 0}, "on_each_pair's_order": {"agree": 6, "disagree": 0}, "mean_difference": -0.0425, "mean_absolute_difference_as_percent_of_the_mean_size": 1.5, "mean_absolute_difference_in_changes_between_members_as_percent_of_their_mean_size": 2.9}}}]}